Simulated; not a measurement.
{"material": "AlN with Ca on 16.7% of the cation sites and Zr on 16.7% of the cation sites, as a (0001) film at +2% biaxial strain", "wanted": "its permittivity, stiffness and piezoelectric constants", "series": ["AlN with 8 X on cation sites and 8 Zr on cation sites, in a cell of 48 formula units, as a film at +2% strain: the element X changes", "AlN with 8 Ca on cation sites and 8 X on cation sites, in a cell of 48 formula units, as a film at +2% strain: the element X changes", "AlN with n Ca on cation sites and n Zr on cation sites, in a cell of 48 formula units, as a film at +2% strain: the number n changes", "AlN with 8 Ca on cation sites and 8 Zr on cation sites, in a cell of 48 formula units, as a film: the strain changes"], "method": "Plane-wave PAW DFT in our DFT code, at 0 K, in a neutral periodic cell of 48 formula units, Al32Ca8Zr8N48, with a smooth cutoff centred at 570 eV (510 in HSE06). Structures were searched with the learned potential PET-MAD, and relaxed on the forces of r²SCAN+rVV10. The cations are in one fixed quasi-random arrangement. The film is a bulk cell with no surfaces, whose plane is held at this strain from the same composition's stress-free wurtzite phase (positive is tensile). Its height is free. Values in r²SCAN, PBEsol and LDA are each relaxed again in that functional, on its own lattice. Gaps are between the last filled and the first empty level on four k-points that include Γ, after a search for lower electronic states, and HSE06's are on the r²SCAN+rVV10 structures. Optical permittivities and Born charges are by perturbation theory, on k-points that our DFT code refines. The ions' harmonic response, the stiffness and the Berry phases are by finite differences on the k-point (¼, ¼, ¼).", "definitions": "Permittivities are relative and at fixed strain, stiffnesses are at fixed field, and piezoelectric constants are the proper ones. All are those of one domain, with no part from moving walls, hopping defects or a change of phase. Axis 3 is c, from a cation to the anion that it bonds along c, and the tensors are averaged about it. d33f = e33/C33 and e31f = e31 − e33·C13/C33 are a clamped film's, kt² = e33²/(e33² + ε₀·ε33·C33), and the sound speed is the longitudinal one at open circuit. Stiffnesses are the slopes of the stress in the strained state, and C13 is that of σ3. The effective polar frequency is that at which one vibration with all the Born charges' strength would give the ions' part of the permittivity. The shifts are means along axis 3, for a field or a strain along it, and linearity is tested only there. Coordinations are Hoppe's effective ones.", "known_errors": ["Mean errors of r²SCAN+rVV10 against measurements at room temperature, with marks that were set beforehand: undoped wurtzites' stiffness, 5% on 15 values (mark 10%); undoped wurtzites' piezoelectric constants, 17% on 6 values (mark 20%); undoped wurtzites' static permittivity, 8% on 5 values (mark 15%); AlScN's stiffness, 5% on 14 values (mark 10%) and 8% on 6 changes with doping (mark 50%); AlScN's piezoelectric constants e, 10% on 11 values (mark 20%) and 22% on 2 changes with doping (mark 50%); AlScN's piezoelectric constants d, 13% on 7 values (mark 30%); d33 in wurtzite alloys other than AlScN, 57% on 4 values (mark 30%), which misses; their gain in d33, 37% on 6 changes with doping (mark 50%); AlN alloys' coupling, 36% on 7 values (mark 30%) and 65% on 2 changes with doping (mark 50%), which misses; AlN alloys' sound speed, 6% on 5 values (mark 7%) and 20% on 3 changes with doping (mark 50%); AlN alloys' static permittivity, 19% on 8 values (mark 20%); wurtzites' optical permittivity, 12% on 11 values (mark 10%) and 37% on 5 changes with doping (mark 50%), which misses.", "For AlN and its alloys alone, the sizes were off by these amounts: static permittivity −35 to +15% (9 values); constants e −13 to +24% (14 values); constants d −22 to +28% (9 values); coupling −4 to +94% (7 values); stiffness −16 to +14% (19 values); optical permittivity −6 to −3% (3 values).", "Most alloys' measured values are films' or resonators', and laboratories differ by up to about half, so that error may not all be the method's. Strained films, GaN's piezoelectric constants and hosts other than AlN, GaN and ZnO weren't checked against measurements.", "Against denser k-meshes, in three alloys, the semilocal permittivities, stiffnesses and e33 moved by 0.2% at most, and the shears' e by under 2%.", "In 8 polar cells VASP, along our DFT code's patterns of shifts, differed on average by 12.6% in the ions' part of ε33, 1.2% in e33 and 0.3% in C33.", "In 12 nitride alloys, the standard deviation between two or three quasi-random arrangements was 0 to 8% in e33, 1 to 12% in d33f and 0 to 5% in ε33."], "phases": {"wurtzite": {"static_permittivity_33": {"r²SCAN+rVV10": 13.97, "r²SCAN": 14.16, "PBEsol": 15.04, "LDA": 14.72}, "static_permittivity_11": {"r²SCAN+rVV10": 10.55, "r²SCAN": 10.6, "PBEsol": 11.16, "LDA": 10.93}, "optical_permittivity_33": {"r²SCAN+rVV10": 5.31, "r²SCAN": 5.27, "PBEsol": 5.87, "LDA": 5.82}, "optical_permittivity_11": {"r²SCAN+rVV10": 5.14, "r²SCAN": 5.11, "PBEsol": 5.64, "LDA": 5.59}, "e33_C_per_m2": {"r²SCAN+rVV10": 2.26, "r²SCAN": 2.14, "PBEsol": 2.46, "LDA": 2.64}, "e31_C_per_m2": {"r²SCAN+rVV10": -0.55, "r²SCAN": -0.53, "PBEsol": -0.58, "LDA": -0.63}, "e15_C_per_m2": {"r²SCAN+rVV10": -0.18, "r²SCAN": -0.17, "PBEsol": -0.2, "LDA": -0.22}, "d33f_pm_per_V": {"r²SCAN+rVV10": 12.12, "r²SCAN": 11.38, "PBEsol": 14.89, "LDA": 15.57}, "e31f_C_per_m2": {"r²SCAN+rVV10": -1.88, "r²SCAN": -1.74, "PBEsol": -2.2, "LDA": -2.43}, "thickness_coupling_kt2_percent": {"r²SCAN+rVV10": 18.2, "r²SCAN": 16.2, "PBEsol": 21.6, "LDA": 24.0}, "C33_GPa": {"r²SCAN+rVV10": 187, "r²SCAN": 188, "PBEsol": 165, "LDA": 170}, "C11_GPa": {"r²SCAN+rVV10": 252, "r²SCAN": 250, "PBEsol": 240, "LDA": 253}, "C12_GPa": {"r²SCAN+rVV10": 120, "r²SCAN": 115, "PBEsol": 118, "LDA": 128}, "C13_GPa": {"r²SCAN+rVV10": 109, "r²SCAN": 106, "PBEsol": 108, "LDA": 116}, "C44_GPa": {"r²SCAN+rVV10": 92, "r²SCAN": 91, "PBEsol": 87, "LDA": 91}, "sound_speed_along_c_km_per_s": {"r²SCAN+rVV10": 7.95, "r²SCAN": 7.9, "PBEsol": 7.64, "LDA": 7.76}, "gap_eV": {"r²SCAN+rVV10": 1.82, "r²SCAN": 1.85, "PBEsol": 1.48, "LDA": 1.41, "HSE06": 2.59}, "lattice_constants_A": {"r²SCAN+rVV10": [3.372, 5.035], "r²SCAN": [3.376, 5.052], "PBEsol": [3.376, 5.014], "LDA": [3.351, 4.958]}, "what_explains_them_in_r²SCAN+rVV10": {"c_over_a": 1.493, "mean_u": 0.3999, "least_and_most_buckling_of_a_column_A": [0.13, 0.69], "volume_per_cation_site_A3": 24.79, "density_g_per_cm3": 3.61, "by_element": {"Al": {"coordination": 3.8, "bond_A": 1.925, "bader_charge_e": 2.48, "born_charge_11_33_e": [2.65, 2.77], "shift_against_N_pm_per_MV_per_cm": 0.34, "shift_against_N_pm_per_percent_of_strain": 1.02}, "Ca": {"coordination": 4.2, "bond_A": 2.305, "bader_charge_e": 1.44, "born_charge_11_33_e": [2.14, 2.26], "shift_against_N_pm_per_MV_per_cm": 0.47, "shift_against_N_pm_per_percent_of_strain": 2.12}, "Zr": {"coordination": 4.0, "bond_A": 2.082, "bader_charge_e": 2.28, "born_charge_11_33_e": [3.76, 4.15], "shift_against_N_pm_per_MV_per_cm": 0.53, "shift_against_N_pm_per_percent_of_strain": 2.15}, "N": {"coordination": 3.5, "bond_A": 1.964, "bader_charge_e": -2.27, "born_charge_11_33_e": [-2.75, -2.91]}}, "mean_stress_in_the_plane_GPa": 5.2, "effective_polar_frequency_11_33_per_cm": [535, 446], "ions'_part_of_the_permittivity_33": {"linear": 8.66, "between fields of ±1 MV/cm": 8.67}, "with_the_ions_clamped": {"e33_C_per_m2": -0.42, "C33_GPa": 344}, "ions'_part_of_e33_C_per_m2": {"linear": 2.69, "between strains of ±0.5%": 2.68}}}}, "changes": {"from": "AlN with Ca on 16.7% of the cation sites and Zr on 16.7% of the cation sites, as a (0001) film at 0% biaxial strain", "the wurtzite phase's static permittivity along c": {"r²SCAN+rVV10": 0.6, "r²SCAN": 0.44, "PBEsol": 0.89, "LDA": 0.96, "methods_agree_on_the_sign": "yes"}, "the wurtzite phase's e33, in C/m²": {"r²SCAN+rVV10": 0.46, "r²SCAN": 0.47, "PBEsol": 0.53, "LDA": 0.56, "methods_agree_on_the_sign": "yes"}, "the wurtzite phase's d33 with its plane clamped, in pm/V": {"r²SCAN+rVV10": 3.95, "r²SCAN": 3.8, "PBEsol": 5.29, "LDA": 5.5, "methods_agree_on_the_sign": "yes"}, "the wurtzite phase's thickness coupling kt², in %": {"r²SCAN+rVV10": 7.2, "r²SCAN": 6.8, "PBEsol": 8.7, "LDA": 9.3, "methods_agree_on_the_sign": "yes"}, "the wurtzite phase's C33, in GPa": {"r²SCAN+rVV10": -33, "r²SCAN": -32, "PBEsol": -36, "LDA": -37, "methods_agree_on_the_sign": "yes"}}, "r²SCAN+rVV10_structure_of_the_wurtzite_phase": {"cell_A": [[10.115, 0.0, 0.0], [0.0, 11.68, 0.0], [0.0, 0.0, 10.07]], "fractional_positions": {"Al": "0.9974 0.0125 0.0003; 0.1659 0.2404 0.0043; 0.0009 0.1564 0.2514; 0.9931 0.0086 0.5050; 0.1501 0.2580 0.5039; 0.9950 0.1725 0.7513; 0.1579 0.4125 0.7467; 0.9859 0.6738 0.2630; 0.1586 0.9316 0.2576; 0.9886 0.4968 0.5173; 0.9880 0.6706 0.7431; 0.1573 0.9207 0.7523; 0.3279 0.1655 0.2636; 0.5086 0.4058 0.2632; 0.5116 0.2486 0.5016; 0.3381 0.4963 0.0169; 0.5065 0.7385 0.9994; 0.5144 0.9235 0.2649; 0.5229 0.7523 0.5051; 0.5113 0.9003 0.7478; 0.8347 0.2435 0.9944; 0.6717 0.1568 0.2615; 0.6761 0.9967 0.5060; 0.8336 0.2437 0.5068; 0.6736 0.1651 0.7428; 0.8291 0.4105 0.7482; 0.6568 0.4929 0.9992; 0.8361 0.9247 0.2641; 0.6790 0.5003 0.5087; 0.8280 0.7558 0.5118; 0.6756 0.6635 0.7517; 0.8427 0.9301 0.7467", "Ca": "0.1593 0.4065 0.2331; 0.3432 0.9929 0.9894; 0.3423 0.9994 0.4908; 0.3264 0.1603 0.7271; 0.5064 0.4172 0.7388; 0.3384 0.6814 0.7511; 0.6685 0.0028 0.9887; 0.8211 0.7669 0.9799", "Zr": "0.9934 0.4986 0.9772; 0.1537 0.7578 0.0043; 0.1536 0.7568 0.4960; 0.5009 0.2535 0.0028; 0.3411 0.6729 0.2380; 0.3262 0.4900 0.4908; 0.8317 0.4073 0.2473; 0.6769 0.6670 0.2442", "N": "0.9959 0.0006 0.1955; 0.1628 0.2172 0.1906; 0.9934 0.1682 0.4419; 0.1390 0.4197 0.4570; 0.0053 0.0129 0.6907; 0.1331 0.2639 0.6897; 0.0009 0.1754 0.9435; 0.1760 0.4129 0.9633; 0.9739 0.5244 0.1844; 0.1495 0.7569 0.2183; 0.9797 0.6576 0.4542; 0.1352 0.9210 0.4406; 0.9933 0.5001 0.7146; 0.1334 0.7623 0.6967; 0.0046 0.6645 0.9289; 0.1422 0.9201 0.9439; 0.3386 0.9968 0.2368; 0.5060 0.2442 0.2161; 0.3269 0.2056 0.4500; 0.5228 0.4146 0.4541; 0.3343 0.9567 0.7169; 0.5246 0.2347 0.6817; 0.3283 0.1850 0.9526; 0.4931 0.4257 0.9686; 0.3588 0.4977 0.2171; 0.5124 0.7635 0.1943; 0.3455 0.6765 0.4525; 0.5362 0.9018 0.4463; 0.3040 0.4930 0.6861; 0.5365 0.7476 0.6841; 0.3330 0.6608 0.9987; 0.5137 0.8777 0.9298; 0.6732 0.0009 0.2192; 0.8357 0.2346 0.1890; 0.6756 0.1641 0.4479; 0.8346 0.4120 0.4538; 0.6744 0.0005 0.6971; 0.8345 0.2505 0.6944; 0.6756 0.1886 0.9301; 0.8165 0.4077 0.9471; 0.6594 0.4870 0.1942; 0.8410 0.7645 0.2157; 0.6763 0.6609 0.4480; 0.8391 0.9181 0.4568; 0.6996 0.5120 0.6899; 0.8326 0.7552 0.7036; 0.6469 0.6434 0.9460; 0.8596 0.9423 0.9253"}}, "run_times": ["one phase's search with PET-MAD, and its r²SCAN+rVV10 relaxations in our DFT code, 2 runs (96 atoms): 194 to 240 s each on 8 vCPUs (AMD EPYC).", "one phase's r²SCAN+rVV10 relaxations in our DFT code as a clamped film, with starts and steps from PET-MAD (96 atoms): 279 s on 8 vCPUs (Intel Xeon).", "r²SCAN+rVV10 relaxations and responses to fields and strains, for 1 phase, in our DFT code (96 atoms): 958 s on 16 vCPUs (AMD EPYC).", "the phases relaxed again in r²SCAN, in our DFT code, with steps from PET-MAD (96 atoms): 87 s on 8 vCPUs (Intel Xeon).", "r²SCAN relaxations and responses to fields and strains, for 1 phase, in our DFT code (96 atoms): 912 s on 16 vCPUs (Intel Xeon).", "the phases relaxed again in PBEsol, in our DFT code, with steps from PET-MAD (96 atoms): 74 s on 8 vCPUs (Intel Xeon).", "PBEsol relaxations and responses to fields and strains, for 1 phase, in our DFT code (96 atoms): 519 s on 16 vCPUs (Intel Xeon).", "the phases relaxed again in LDA, in our DFT code, with steps from PET-MAD (96 atoms): 120 s on 8 vCPUs (Intel Xeon).", "LDA relaxations and responses to fields and strains, for 1 phase, in our DFT code (96 atoms): 883 s on 16 vCPUs (Intel Xeon).", "HSE06 single points in our DFT code, with a search for lower electronic states (96 atoms): 12 s on one H100."]}